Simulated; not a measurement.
{"formula": "ZnIn2Se4", "space_group": "I-42m", "property": "dielectric response", "method": {"name": "r²SCAN perturbation theory for the field, and r²SCAN+rVV10 finite displacements for the vibrations, at 0 K", "program": "dft", "known_error": "In our tests against measurements, in r²SCAN, electronic permittivities of main-group and closed-shell compounds were typically 4% too high (65 crystals), and static ones under 20 were 4% off (85, mostly measured at room temperature)."}, "notes": ["In our tests on crystals that have gaps under 1.5 eV and no Pb or Bi, the electronic permittivity was up to 40% off.", "The indices and the reflectance, at normal incidence, hold well below the gap and above the vibrations, and the polarisability is by Clausius and Mossotti's relation. A single permittivity is a mean over directions, and the single index and the reflectance follow from the mean electronic permittivity. The principal indices are listed lowest first, and the birefringence is their spread.", "Tensors have x along a and y in the plane of a and b, and a Born tensor is that of the atom at its site's listed position, with a row for each direction of the field.", "The listed frequencies are harmonic, at Γ and transverse, with each degenerate set given once. Stability away from Γ wasn't calculated.", "The static permittivity is for a cell that keeps its shape, so it leaves out any part from a piezoelectric strain.", "The remaining notes are on the crystal's structure and ground state.", "The gap in r²SCAN+rVV10 is typically 20 to 30% too narrow, by our tests."], "caution": "Some of these results are doubtful; see the notes after them.", "structure": {"cell": {"a": 5.763, "c": 11.343}, "sites": [["Zn", "2a", 0, 0, 0], ["In", "4d", 0, 0.5, 0.25], ["Se", "8i", 0.238, 0.238, 0.3918]], "relaxed_in": "r²SCAN+rVV10", "starting_structure": "a calculated one from the Alexandria database"}, "values": {"static_permittivity": 10.4, "electronic_permittivity": 6.86, "ionic_permittivity": 3.49, "refractive_index": 2.62, "principal_refractive_indices": [2.613, 2.622, 2.622], "birefringence": 0.01, "reflectance_below_the_gap": 0.2, "electronic_polarisability_Å3_per_formula_unit": 29.7, "static_permittivity_tensor": [[10.5, 0, 0], [0, 10.5, 0], [0, 0, 10.0]], "electronic_permittivity_tensor": [[6.88, 0, 0], [0, 6.88, 0], [0, 0, 6.83]], "born_charges_e": [{"site": "Zn", "mean": 2.04, "tensor": [[1.9, 0, 0], [0, 1.9, 0], [0, 0, 2.32]]}, {"site": "In", "mean": 2.84, "tensor": [[2.97, -0.37, 0], [0.37, 2.97, 0], [0, 0, 2.58]]}, {"site": "Se", "mean": -1.93, "tensor": [[-1.96, 0.6, -0.37], [0.6, -1.96, -0.37], [-0.38, -0.38, -1.87]]}], "infrared_active_frequencies_cm-1": [65, 88, 100, 178, 193, 199, 210, 216], "permittivity_that_each_adds": [0.58, 0.0, 0.29, 0.33, 0.28, 1.55, 0.01, 0.44], "other_optical_frequencies_cm-1": [68, 133, 187, 190, 228], "highest_polar_longitudinal_frequency_cm-1": 241}, "measured": ["Measured on ZnIn2Se4 (I-4): electronic permittivity 6.84 (film, nanostructure, transmittance and reflectance)."], "ground_state": {"method": "r²SCAN+rVV10", "program": "dft", "energy_above_hull_meV_per_atom": 0, "magnetic_order": "none"}, "notes_on_the_results": {"notes": ["The least direct gap is only 1.34 eV in r²SCAN+rVV10, whose gaps are usually too narrow, so the electronic permittivity and the figures that grow with it may be too large. In our tests r²SCAN's ε∞ was 7% above measurement in GaAs, but 29% in Cu₂O, whose band edge has d states.", "Of the 3.49 that the ions add to the mean permittivity, 1.55 comes from the vibration at 199 cm⁻¹ (kinetic energy 61% Se and 35% In), 0.58 from that at 65 cm⁻¹ (52% Se, 29% In and 19% Zn) and 0.44 from that at 216 cm⁻¹ (61% In and 37% Se). The polar vibrations' mean frequency, weighted by what each adds and taken over inverse squares, is 122 cm⁻¹.", "The lowest optical vibration's kinetic energy is 52% Se, 29% In and 19% Zn, and the highest one's 71% Se and 29% In."]}, "run_times": {"this_property": ["r²SCAN+rVV10 finite-difference Γ-point phonons with their ground state (7 atoms, 147 k-points): 71 s on 16 vCPUs (Intel Xeon).", "r²SCAN DFPT permittivity and Born charges with their ground state (7 atoms, 147 k-points, further k-points of its own for the field's response): 48 s on 16 vCPUs (Intel Xeon).", "Together these used 32 vCPU-minutes."]}}